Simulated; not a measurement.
{"formula": "Pd2SbTe", "space_group": "P-6m2", "property": "electric field gradients and quadrupole couplings", "method": {"name": "r²SCAN", "program": "our DFT code", "known_error": "In our tests on 74 crystals, 83 quadrupole couplings of various elements lay typically 10% from the measured ones, and within 25% four times in five, though small ones can be far off."}, "notes": ["The gradients are for atoms at rest. Vzz is the tensor's principal value of largest size. A coupling is the size of eQVzz/h, for the isotope's tabulated quadrupole moment Q (Stone, IAEA, INDC(NDS)-0833, 2021).", "Spin–orbit coupling is left out, which can move the gradients at and beside Sb and Te. In our tests it moved some heavy elements' by next to nothing, and Bi's in Bi₂Se₃ by over half.", "The gradient at Pd is what is left of large parts that cancel. In our repeats of gradients over 0.3 × 10²¹ V/m² that passed our other checks, our DFT code's and VASP's sizes differed by over a quarter at 3 of 36 sites of Pd and 12 of 55 of Pt."], "caution": "Some of these results are doubtful; see the notes after them.", "structure": {"cell": {"a": 4.153, "c": 5.693}, "sites": [["Pd", "2g", 0, 0, 0.2437], ["Sb", "1c", "1/3", "2/3", 0], ["Te", "1f", "2/3", "1/3", 0.5]], "relaxed_in": "r²SCAN", "starting_structure": "a calculated one from the Materials Project"}, "values": {"sites": {"Pd": {"Vzz_1e21_V_per_m2": -3.46, "asymmetry": 0.0, "isotope": "105Pd", "quadrupole_coupling_size_MHz": 55.2, "highest_NQR_line_MHz": 16.6}, "Sb": {"Vzz_1e21_V_per_m2": 10.3, "asymmetry": 0.0, "Vzz_axis": "along c", "isotope": "121Sb", "quadrupole_coupling_size_MHz": 135, "highest_NQR_line_MHz": 40.5}, "Te": {"Vzz_1e21_V_per_m2": 2.8, "asymmetry": 0.0}}}, "ground_state": {"method": "r²SCAN", "program": "our DFT code", "energy_above_hull_meV_per_atom": 7, "magnetic_order": "none"}, "notes_on_the_results": {"notes": ["By Löwdin's projections, Sb's p orbital along the axis of Vzz holds 1.01 electrons, and the two across it 1.08 each on average. These counts move charge from anions to cations, so they compare only between sites with like neighbours, and to about 0.03 electron. In our tests an imbalance of under 0.2 electron followed the gradient poorly.", "At Pd and Te, a coarser mesh of k-points may change the gradient by up to a quarter, or by 0.04 × 10²¹ V/m² where it is small."]}, "run_times": {"this_property": ["Our DFT code, r²SCAN single point with electric field gradients (4 atoms, 14,580 k-points): 24 s on 16 vCPUs (AMD EPYC).", "Our DFT code, r²SCAN single point with electric field gradients (4 atoms, 6,000 k-points): 31 s on 4 vCPUs (AMD EPYC).", "Our DFT code, r²SCAN single point (4 atoms, 3,072 k-points): 29 s on 4 vCPUs (AMD EPYC).", "Together these used 10 vCPU-minutes."]}}